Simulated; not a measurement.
{"material": "ZrO2 with Ti on 12.5% of the cation sites, as a (111) film at -2% biaxial strain", "series": ["ZrO2 with n Ti on cation sites, in a cell of 32 formula units, as a (111) film at -2% strain: the number n changes", "Fluorite oxides with 4 Ti on cation sites, in a cell of 32 formula units, as a (111) film at -2% strain: the host changes", "ZrO2 with 4 X on cation sites, in a cell of 32 formula units, as a (111) film at -2% strain: the element X changes", "ZrO2 with 4 Ti on cation sites, in a cell of 32 formula units, as a (111) film: the strain changes"], "method": "Plane-wave PAW DFT in our DFT code, with static nuclei, in a neutral periodic cell of 32 formula units, Zr28Ti4O64. Structures were searched with the learned potential PET-MAD, which also proposed the steps, and relaxed on r²SCAN+rVV10's forces at the k-point (¼, ¼, ¼). Values in r²SCAN, PBEsol and LDA are each relaxed again in that functional, on its own lattice, and HSE06's are single points on the r²SCAN+rVV10 structures. Energies, gaps and charges are taken on four k-points that include Γ, after a search for lower electronic states, which also tries spin in the main method, and in the others if the gap is narrow. A gap is between the last filled and the first empty level there, a defect's included. The smooth cutoff is centred at 570 eV, or 510 eV in HSE06. The film is a bulk cell with no surfaces, whose plane is held at this strain from the same composition's stress-free polar phase (positive is tensile). It can stretch and shear out of that plane. The polar phase's long axis is a, its polar and spacer layers alternate along b, and its polar axis is c. Space groups are those of the pure oxides. The starting state was tested for a plateau by relaxing its atoms further, towards 0.001 eV/Å, and then its cell if they moved, and any fall of over 0.5 meV per formula unit was kept. The reversed states and any minimum on a route weren't tested so. The cations are in one fixed quasi-random arrangement. Coordinations are Hoppe's effective ones, with their weighted bond lengths. The dopants' and vacancies' sites aren't searched again in the reversed state, so it can differ in energy. Uniform reversal is a climbing elastic band on which the rows of anions along c are held in step, as is the ions' net shift along a and b. The atoms are otherwise free. A barrier is its top over the starting state. That top wasn't tested for a second unstable direction, so a lower way may lie beside it. The polarisation is half the charge that a reversal moves along c, by Berry phases. Those phases, and the images' and the reversed state's energies, are at (¼, ¼, ¼). The steepest slope is the field along c at which the band's own path would run downhill throughout. Nothing is relaxed in a field, so it only estimates the intrinsic coercive field. Real films switch by nuclei and moving walls, at lower fields. The free path holds no atoms, and its barrier depends on the cell's size. It was searched with PET-MAD, on which its way between the saddles rests. The other methods have only the saddle that is highest in the main one.", "known_errors": ["The checks against measurements give mean differences, for r²SCAN+rVV10 unless another method is named. Our marks were set beforehand. A value's is in brackets, and changes between compositions or stresses have to be within 50% of their size, with 80% going the right way.", "The polarisation by the tetragonal route, against spontaneous ones inferred from Y-doped HfO2 films: 12% off on 3 values (mark 20%). This met our marks.", "That polarisation, against √3 times the remanent one of (111) HfO2 films with Ce, Y or Zr: 2.1 times as large on 5 values (mark 20%); the changes are 46% off; 2 of 2 go the right way. This missed our marks. A remanent value counts only the part of a film that is polar and switches.", "The steepest slope of a uniform reversal's energy against its polarisation, on the route where it's least, against the coercive fields along c of (111) HfO2 films with Ce, Y or Zr: 7.7 times as large on 5 values (mark 50%). This missed our marks. Films switch by nuclei and moving walls.", "Barriers have no measured values. Other dopants weren't checked, nor the effects of vacancies or strain.", "VASP's r²SCAN+rVV10 differs by 4% on 22 barriers (of 74 meV per formula unit on average).", "In undoped crystals, on 24 barriers (of 106 meV per formula unit on average), the differences from the RPA are 5% for r²SCAN+rVV10, 7% for r²SCAN, 5% for PBEsol, 9% for LDA and 12% for HSE06.", "The free path is searched twice, the second time harder, and the lower sound one is kept. ", "Our DFT code warns that the Berry phases' mesh is coarse, but 2×2×4 k-points changed 15 polarisations by 0.3% at most.", "Another quasi-random arrangement of the dopants changed 48 uniform barriers by 11% on average, and 37 meV per formula unit at most."], "starting_state": {"r²SCAN+rVV10": {"a_b_c_A": [5.203, 4.98, 5.018], "angles_deg": [88.6, 88.8, 88.8], "volume_per_cation_site_A3": 32.48, "by_element": {"Ti": {"coordination": 6.2, "bond_A": 2.016, "bader_charge_e": 2.35}, "Zr": {"coordination": 6.7, "bond_A": 2.128, "bader_charge_e": 2.69}, "O": {"coordination": 3.3, "bond_A": 2.109, "bader_charge_e": -1.32}}, "mean_anion_shifts_from_fluorite_A": {"tetragonal_along_a": 0.358, "polar_along_c": 0.303, "antipolar_along_c": 0.297}, "mean_stress_in_the_plane_GPa": -7.7}, "gap_eV": {"r²SCAN+rVV10": 3.43, "HSE06": 4.68}}, "uniform_reversal": {"by the tetragonal structure": {"motion": "The threefold oxygens go back through their fluorite sites, and the same layers end polar.", "barrier_meV_per_formula_unit": {"r²SCAN+rVV10": 28.0, "r²SCAN": 20.0, "PBEsol": 28.5, "LDA": 35.6, "HSE06": 14.0}, "HSE06_along_the_band": {"about": "The r²SCAN+rVV10 top is image 3, where the start is 0. HSE06 was run on each inner image whose r²SCAN+rVV10 energy over the start is positive and exceeds 80% of HSE06's at that top, and its highest counts as its top. Its own path wasn't relaxed.", "energy_by_image_meV_per_formula_unit": {"2": 10.8, "3": 14.0, "4": 4.4, "9": 6.7, "10": 5.2}}, "polarisation_uC_per_cm2": {"r²SCAN+rVV10": 58.3, "r²SCAN": 53.1, "PBEsol": 59.3, "LDA": 62.3}, "steepest_slope_as_a_field_there_and_back_MV_per_cm": {"r²SCAN+rVV10": [11.0, 9.5], "r²SCAN": [12.0, 8.5], "PBEsol": [11.1, 9.5], "LDA": [12.2, 11.2]}, "reversed_state's_energy_meV_per_formula_unit": {"r²SCAN+rVV10": -2.2, "r²SCAN": -3.2, "PBEsol": -2.3, "LDA": -2.3}, "r²SCAN+rVV10": {"tetragonal_minimum": "a distorted one, in which only 68% of the Hf and Zr that could have eight bonds keep them", "note": "A structure on the way lies below both polar states, so they're only metastable against it.", "polarisation_normal_to_the_film_uC_per_cm2": 34.8, "anions'_mean_travel_against_the_cations_A": 0.595, "effective_charge_of_an_anion_over_that_travel_e": -1.99, "images": {"charge_switched_uC_per_cm2": [0.0, 9.1, 18.7, 29.0, 42.3, 54.3, 65.1, 69.2, 78.9, 92.0, 99.6, 108.3, 116.7], "energy_meV_per_formula_unit": [0.0, 8.7, 22.5, 28.2, 16.6, -5.9, -15.7, -7.0, 9.5, 19.9, 16.4, 5.2, -2.2], "largest_force_left_eV_per_A": 0.04}}, "top": {"r²SCAN+rVV10": {"a_b_c_A": [5.26, 5.0, 5.045], "angles_deg": [88.0, 87.8, 87.9], "volume_per_cation_site_A3": 33.11, "by_element": {"Ti": {"coordination": 5.2, "bond_A": 1.947, "bader_charge_e": 2.35}, "Zr": {"coordination": 6.3, "bond_A": 2.116, "bader_charge_e": 2.69}, "O": {"coordination": 3.1, "bond_A": 2.091, "bader_charge_e": -1.32}}, "mean_anion_shifts_from_fluorite_A": {"tetragonal_along_a": 0.354, "polar_along_c": 0.156, "antipolar_along_c": 0.169}, "mean_stress_in_the_plane_GPa": -7.1}, "gap_eV": {"r²SCAN+rVV10": 3.6, "HSE06": 4.86}}}, "with the layers changing roles": {"motion": "The spacer layers turn polar as the polar ones turn into spacers. Halfway is the Pbcn structure, or the tetragonal one where the antipolar shift vanishes.", "barrier_meV_per_formula_unit": {"r²SCAN+rVV10": 32.2, "r²SCAN": 25.9, "PBEsol": 31.5, "LDA": 34.2, "HSE06": 22.3}, "HSE06_along_the_band": {"about": "The r²SCAN+rVV10 top is image 3, where the start is 0. HSE06 was run on each inner image whose r²SCAN+rVV10 energy over the start is positive and exceeds 80% of HSE06's at that top, and its highest counts as its top. Its own path wasn't relaxed.", "energy_by_image_meV_per_formula_unit": {"2": 13.8, "3": 22.3, "4": 15.5, "8": 10.1, "9": 14.4, "10": 8.7}}, "polarisation_uC_per_cm2": {"r²SCAN+rVV10": 59.7, "r²SCAN": 56.0, "PBEsol": 60.6, "LDA": 63.4}, "steepest_slope_as_a_field_there_and_back_MV_per_cm": {"r²SCAN+rVV10": [7.8, 6.8], "r²SCAN": [6.1, 6.0], "PBEsol": [7.8, 6.5], "LDA": [9.7, 7.5]}, "reversed_state's_energy_meV_per_formula_unit": {"r²SCAN+rVV10": -0.4, "r²SCAN": -0.7, "PBEsol": -0.4, "LDA": -0.1}, "antipolar_shift_near_halfway_A": {"r²SCAN+rVV10": 0.01, "r²SCAN": -0.01, "PBEsol": -0.01, "LDA": 0.0}, "r²SCAN+rVV10": {"polarisation_normal_to_the_film_uC_per_cm2": 35.6, "anions'_mean_travel_against_the_cations_A": 0.61, "effective_charge_of_an_anion_over_that_travel_e": -1.99, "images": {"charge_switched_uC_per_cm2": [0.0, 10.6, 20.5, 31.8, 45.8, 56.0, 64.2, 66.4, 73.6, 83.8, 96.5, 108.5, 119.5], "energy_meV_per_formula_unit": [0.0, 9.4, 24.5, 32.4, 22.6, 9.7, 11.9, 12.3, 18.5, 25.5, 20.8, 7.4, -0.4], "largest_force_left_eV_per_A": 0.07}}, "top": {"r²SCAN+rVV10": {"a_b_c_A": [5.249, 5.016, 5.042], "angles_deg": [87.9, 88.0, 87.9], "volume_per_cation_site_A3": 33.12, "by_element": {"Ti": {"coordination": 5.3, "bond_A": 1.966, "bader_charge_e": 2.35}, "Zr": {"coordination": 6.2, "bond_A": 2.117, "bader_charge_e": 2.69}, "O": {"coordination": 3.1, "bond_A": 2.094, "bader_charge_e": -1.32}}, "mean_anion_shifts_from_fluorite_A": {"tetragonal_along_a": 0.34, "polar_along_c": 0.138, "antipolar_along_c": 0.13}, "mean_stress_in_the_plane_GPa": -5.6}, "gap_eV": {"r²SCAN+rVV10": 3.51, "HSE06": 4.77}}}, "across the cation planes": {"motion": "The threefold oxygens go on through a plane of cations, by the Pbcm structure. That moves charge the opposite way to the other two routes.", "barrier_meV_per_formula_unit": {"r²SCAN+rVV10": 83.9, "r²SCAN": 96.5, "PBEsol": 88.2, "LDA": 83.7, "HSE06": 112.2}, "polarisation_uC_per_cm2": {"r²SCAN+rVV10": 66.0, "r²SCAN": 68.8, "PBEsol": 65.6, "LDA": 64.6}, "steepest_slope_as_a_field_there_and_back_MV_per_cm": {"r²SCAN+rVV10": [10.7, 10.4], "r²SCAN": [11.6, 11.4], "PBEsol": [11.5, 11.1], "LDA": [11.6, 11.3]}, "reversed_state's_energy_meV_per_formula_unit": {"r²SCAN+rVV10": -4.7, "r²SCAN": -6.0, "PBEsol": -4.4, "LDA": -3.5}, "r²SCAN+rVV10": {"polarisation_normal_to_the_film_uC_per_cm2": 39.3, "anions'_mean_travel_against_the_cations_A": 0.664, "effective_charge_of_an_anion_over_that_travel_e": -2.01, "images": {"charge_switched_uC_per_cm2": [0.0, 9.0, 20.0, 32.8, 47.8, 63.7, 82.6, 98.9, 111.9, 123.0, 131.9], "energy_meV_per_formula_unit": [0.0, 6.6, 27.5, 53.6, 74.9, 84.1, 71.4, 47.0, 20.7, 1.0, -4.7], "largest_force_left_eV_per_A": 0.03}}, "top": {"r²SCAN+rVV10": {"a_b_c_A": [5.213, 4.945, 4.969], "angles_deg": [89.5, 89.2, 89.0], "volume_per_cation_site_A3": 32.01, "by_element": {"Ti": {"coordination": 5.5, "bond_A": 1.967, "bader_charge_e": 2.34}, "Zr": {"coordination": 6.3, "bond_A": 2.123, "bader_charge_e": 2.67}, "O": {"coordination": 3.0, "bond_A": 2.086, "bader_charge_e": -1.32}}, "mean_anion_shifts_from_fluorite_A": {"tetragonal_along_a": 0.367, "polar_along_c": 0.618, "antipolar_along_c": 0.618}, "mean_stress_in_the_plane_GPa": -5.0}, "gap_eV": {"r²SCAN+rVV10": 3.48, "HSE06": 4.71}}}}, "easiest_uniform_route": {"r²SCAN+rVV10": "by the tetragonal structure", "r²SCAN": "by the tetragonal structure", "PBEsol": "by the tetragonal structure", "LDA": "with the layers changing roles or by the tetragonal structure (within 2 meV)", "HSE06": "by the tetragonal structure"}, "lowest_free_path_found": {"search": "PET-MAD relaxed 14 paths, towards 3 reversed states. The one that was kept, by its r²SCAN+rVV10 top, began as the route across the cation planes, taken by single rows of oxygen. It has 7 high summits in PET-MAD, of which r²SCAN+rVV10 refined 1.", "barrier_meV_per_formula_unit": {"r²SCAN+rVV10": 17.3, "r²SCAN": 19.9, "PBEsol": 16.8, "LDA": 16.6}, "PET-MAD": {"deepest_well_on_the_way_under_both_polar_states_meV_per_formula_unit": 13}, "r²SCAN+rVV10": {"barrier_eV_per_cell": 0.55, "barrier_over_the_lowest_uniform_one": 0.62, "rows_of_oxygen_at_the_top": {"under a fifth of the way": 7, "on their way": 1, "over four fifths of the way": 0}}, "top": {"r²SCAN+rVV10": {"a_b_c_A": [5.19, 4.986, 5.033], "angles_deg": [88.3, 88.7, 88.8], "volume_per_cation_site_A3": 32.53, "by_element": {"Ti": {"coordination": 6.2, "bond_A": 2.019, "bader_charge_e": 2.35}, "Zr": {"coordination": 6.7, "bond_A": 2.129, "bader_charge_e": 2.68}, "O": {"coordination": 3.3, "bond_A": 2.108, "bader_charge_e": -1.32}}, "mean_anion_shifts_from_fluorite_A": {"tetragonal_along_a": 0.355, "polar_along_c": 0.367, "antipolar_along_c": 0.365}, "mean_stress_in_the_plane_GPa": -5.8}, "gap_eV": {"r²SCAN+rVV10": 3.43, "HSE06": 4.69}}}, "changes": {"from": "ZrO2 with Ti on 12.5% of the cation sites, as a (111) film at 0% biaxial strain", "the barrier to uniform reversal by the tetragonal structure, in meV per formula unit": {"r²SCAN+rVV10": -8.5, "r²SCAN": -12.7, "PBEsol": -8.9, "LDA": -4.9, "HSE06": -18.7, "methods_agree_on_the_sign": "yes"}, "the barrier to uniform reversal with the layers changing roles, in meV per formula unit": {"r²SCAN+rVV10": 0.8, "r²SCAN": 2.3, "PBEsol": -3.2, "LDA": -4.5, "HSE06": -3.8, "methods_agree_on_the_sign": "no"}, "the barrier to uniform reversal across the cation planes, in meV per formula unit": {"r²SCAN+rVV10": -21.8, "r²SCAN": -25.3, "PBEsol": -18.9, "LDA": -19.2, "HSE06": -25.5, "methods_agree_on_the_sign": "yes"}, "the barrier on the lowest free path found, in meV per formula unit": {"r²SCAN+rVV10": -0.4, "r²SCAN": 7.3, "PBEsol": -3.6, "LDA": -9.8, "methods_agree_on_the_sign": "no", "note": "In the other case HSE06's point may lie under its own top. The two paths lead to different reversed states, by different routes, which the methods can rank differently."}, "the polarisation that reverses by the tetragonal structure, in μC/cm²": {"r²SCAN+rVV10": 6.5, "r²SCAN": 6.7, "PBEsol": 5.8, "LDA": 4.7, "methods_agree_on_the_sign": "yes"}, "the polarisation that reverses across the cation planes, in μC/cm²": {"r²SCAN+rVV10": -4.9, "r²SCAN": -7.9, "PBEsol": -4.0, "LDA": -2.6, "methods_agree_on_the_sign": "yes"}}, "r²SCAN+rVV10_structure_at_the_top_by_the_tetragonal_structure": {"cell_A": [[10.517, 0.163, 0.178], [0.207, 9.996, 0.178], [0.207, 0.163, 10.087]], "fractional_positions": {"Ti": "0.0204 0.9927 0.0101; 0.2425 0.5162 0.2722; 0.5213 0.5008 0.5119; 0.4751 0.7494 0.7529", "Zr": "0.0144 0.0059 0.5040; 0.9877 0.2317 0.2461; 0.9817 0.2391 0.7553; 0.0072 0.4937 0.0111; 0.0062 0.4939 0.5090; 0.9906 0.7384 0.2605; 0.9935 0.7454 0.7610; 0.2506 0.0138 0.2625; 0.2379 0.0115 0.7644; 0.2611 0.2641 0.0332; 0.2627 0.2496 0.5119; 0.2426 0.5047 0.7641; 0.2565 0.7439 0.0154; 0.2597 0.7436 0.5133; 0.4990 0.0009 0.0120; 0.5106 0.0008 0.5079; 0.4985 0.2577 0.2625; 0.4818 0.2440 0.7565; 0.5099 0.5166 0.9944; 0.4857 0.7415 0.2549; 0.7388 0.0070 0.2553; 0.7345 0.0100 0.7636; 0.7540 0.2529 0.0076; 0.7615 0.2427 0.5062; 0.7382 0.5116 0.2540; 0.7428 0.5148 0.7523; 0.7669 0.7535 0.0122; 0.7686 0.7487 0.5157", "O": "0.1448 0.1260 0.1318; 0.1143 0.1435 0.3837; 0.1392 0.1404 0.6355; 0.0859 0.1213 0.8864; 0.0922 0.3789 0.1592; 0.1796 0.4064 0.4154; 0.0800 0.3965 0.6703; 0.1650 0.3905 0.9139; 0.1482 0.6262 0.1524; 0.1044 0.6395 0.3980; 0.1461 0.6397 0.6482; 0.1039 0.6388 0.9011; 0.0839 0.8848 0.1529; 0.1738 0.8963 0.4090; 0.0826 0.8969 0.6623; 0.1685 0.8924 0.9138; 0.3977 0.1326 0.1397; 0.3638 0.1199 0.3869; 0.3900 0.1083 0.6384; 0.3419 0.1220 0.8925; 0.3322 0.3727 0.1875; 0.4332 0.3641 0.4338; 0.3242 0.3488 0.6723; 0.4151 0.3642 0.9176; 0.3933 0.6201 0.1300; 0.3459 0.6177 0.3743; 0.4048 0.6105 0.6266; 0.3532 0.6203 0.8803; 0.3377 0.8687 0.1549; 0.4205 0.8531 0.4200; 0.3267 0.8465 0.6755; 0.4225 0.8522 0.9095; 0.6428 0.1423 0.1362; 0.6106 0.1376 0.3860; 0.6363 0.1328 0.6332; 0.5919 0.1385 0.8873; 0.5881 0.4002 0.1517; 0.6716 0.3911 0.4049; 0.5796 0.3937 0.6544; 0.6647 0.4011 0.9030; 0.6397 0.6434 0.1244; 0.5966 0.6249 0.3777; 0.6486 0.6250 0.6151; 0.5992 0.6490 0.8631; 0.5776 0.9039 0.1775; 0.6730 0.8976 0.4230; 0.5730 0.8821 0.6746; 0.6703 0.9061 0.9302; 0.8973 0.0994 0.1208; 0.8600 0.1095 0.3778; 0.8891 0.1102 0.6305; 0.8365 0.1312 0.8720; 0.8360 0.3527 0.1642; 0.9286 0.3446 0.4142; 0.8313 0.3591 0.6563; 0.9157 0.3589 0.9129; 0.8953 0.6105 0.1367; 0.8540 0.6103 0.3858; 0.9003 0.6176 0.6369; 0.8546 0.6211 0.8844; 0.8259 0.8425 0.1812; 0.9287 0.8518 0.4233; 0.8267 0.8503 0.6803; 0.9256 0.8696 0.9259"}}, "run_times": ["tighter r²SCAN+rVV10 relaxations of the phases in our DFT code, 6 runs (96 atoms): 39 to 101 s each on 8 vCPUs (AMD EPYC, AMD EPYC 9755).", "one route's r²SCAN+rVV10 relaxations and elastic bands in our DFT code, with starts and steps from PET-MAD, 4 runs (96 atoms): 561 to 1,370 s each on 8 vCPUs (AMD EPYC 9755).", "a search for paths with PET-MAD, and its r²SCAN+rVV10 saddles in our DFT code, 2 runs (96 atoms): 1,221 to 1,571 s each on 16 vCPUs (AMD EPYC 9755, Intel Xeon 6975P-C).", "r²SCAN+rVV10 single points in our DFT code, with a search for lower electronic states and Bader charges (96 atoms): 1,905 s on 8 vCPUs (AMD EPYC 9755).", "the phases, bands and saddle relaxed again in r²SCAN, in our DFT code, with steps from PET-MAD (96 atoms): 1,789 s on 8 vCPUs (AMD EPYC 9755).", "tighter r²SCAN relaxations of the phases in our DFT code (96 atoms): 302 s on 8 vCPUs (AMD EPYC 9755).", "r²SCAN single points in our DFT code, with a search for lower electronic states (96 atoms): 726 s on 8 vCPUs (AMD EPYC 9755).", "the phases, bands and saddle relaxed again in PBEsol, in our DFT code, with steps from PET-MAD (96 atoms): 1,059 s on 8 vCPUs (AMD EPYC 9755).", "tighter PBEsol relaxations of the phases in our DFT code (96 atoms): 180 s on 8 vCPUs (AMD EPYC 9755).", "PBEsol single points in our DFT code, with a search for lower electronic states (96 atoms): 139 s on 8 vCPUs (AMD EPYC 9755).", "the phases, bands and saddle relaxed again in LDA, in our DFT code, with steps from PET-MAD (96 atoms): 1,627 s on 8 vCPUs (AMD EPYC 9755).", "tighter LDA relaxations of the phases in our DFT code (96 atoms): 115 s on 8 vCPUs (AMD EPYC 9755).", "LDA single points in our DFT code, with a search for lower electronic states (96 atoms): 141 s on 8 vCPUs (AMD EPYC 9755).", "HSE06 single points in our DFT code, with a search for lower electronic states, 3 runs (96 atoms): 37 to 57 s each on one H100.", "r²SCAN+rVV10 single points in our DFT code, with a search for lower electronic states and Berry phases (96 atoms): 1,875 s on 8 vCPUs (AMD EPYC 9755).", "r²SCAN single points in our DFT code, with a search for lower electronic states and Berry phases (96 atoms): 2,322 s on 8 vCPUs (AMD EPYC 9755).", "PBEsol single points in our DFT code, with a search for lower electronic states and Berry phases (96 atoms): 502 s on 8 vCPUs (AMD EPYC 9755).", "LDA single points in our DFT code, with a search for lower electronic states and Berry phases (96 atoms): 471 s on 8 vCPUs (AMD EPYC 9755)."]}